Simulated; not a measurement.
{"formula": "Sr2Sb2O7", "space_group": "Imma", "property": "spin–orbit splittings at the band edges", "method": {"name": "r²SCAN with spin–orbit coupling", "program": "dft", "known_error": "In our tests on 11 semiconductors with no atom heavier than tellurium, r²SCAN's split-off energies were typically 5% under the measured ones (in Carrier and Wei, arXiv:cond-mat/0403409), while its gaps are usually too narrow, and its spin splittings have had only one test against measurement (Sakano et al., arXiv:1205.3005)."}, "notes": ["The bands, and so the gap, were made self-consistent with spin–orbit coupling, with no atom moved.", "The crystal has an inversion, which with time reversal keeps every level twofold, so no band's spins are split.", "Coordinates of k are in the reciprocal axes of the conventional cell.", "The remaining notes are on the crystal's structure and ground state.", "The gap in r²SCAN is typically 20 to 30% too narrow, by our tests."], "structure": {"cell": {"a": 7.483, "b": 10.4, "c": 7.714}, "sites": [["Sr", "4a", 0, 0, 0], ["Sr", "4c", 0.25, 0.25, 0.25], ["Sb", "4b", 0, 0, 0.5], ["Sb", "4d", 0.25, 0.25, 0.75], ["O", "4e", 0, 0.25, 0.8467], ["O", "8h", 0, 0.0912, 0.2819], ["O", "16j", 0.203, 0.1188, 0.5695]], "relaxed_in": "r²SCAN", "starting_structure": "a calculated one from the Materials Project"}, "values": {"r²SCAN_gap_without_the_coupling_eV": 2.3, "r²SCAN_gap_with_the_coupling_eV": 2.31, "valence_top_at": "zone-boundary point k = (0.5, 0, 0.5)", "conduction_bottom_at": "Γ", "valence_spin_splitting_meV": 0, "valence_spin_splitting_coefficient_α_eV_Å": 0, "conduction_spin_splitting_meV": 0, "conduction_spin_splitting_coefficient_α_eV_Å": 0}, "measured": ["Measured: band gap 4.0 eV (weberite).", "Measured: band gap 3.86 eV.", "Measured: band gap 3.86 eV (powder, UV-vis diffuse reflectance)."], "ground_state": {"method": "r²SCAN", "program": "dft", "energy_above_hull_meV_per_atom": 0, "magnetic_order": "none"}, "notes_on_the_results": {"notes": ["Without the coupling, neither edge is a threefold level that lies clear of the other bands, so no split-off energy is given."]}, "run_times": {"this_property": ["r²SCAN+SOC single point with band energies (22 atoms, 3×3×3 k-mesh, with a search for the band edges over many further k-points): 6.1 min on 16 vCPUs (Intel Xeon)."]}}